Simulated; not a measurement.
{"formula": "BaCO3", "space_group": "P2_1/m", "property": "Bader charges", "method": {"name": "r²SCAN, with Bader's analysis of the density", "program": "our DFT code", "known_error": "In our tests on over 100 crystals, our DFT code's and VASP's mean charges of an element differed by 0.01 e in the median, and by about 0.3 e at most, in perchlorates, where our DFT code's match a calculation with all the electrons."}, "notes": ["A Bader charge is not an oxidation state: in a salt it's usually smaller, and in an alloy it also counts how the atoms share the space.", "Our own script averages the atoms' charges, and gives any maximum of the density on a bond between two like atoms of a non-metal or metalloid to those atoms.", "The remaining notes are on the crystal's structure and ground state.", "The gap in r²SCAN is typically 20 to 30% too narrow, by our tests."], "structure": {"cell": {"a": 4.553, "b": 5.297, "c": 6.903, "beta": 109.53}, "sites": [["Ba", "2e", 0.1661, 0.25, 0.2704], ["C", "2e", 0.2435, 0.25, 0.7425], ["O", "2e", 0.0791, 0.25, 0.8629], ["O", "4f", 0.3177, 0.0395, 0.6778]], "relaxed_in": "r²SCAN", "starting_structure": "a calculated one from the Alexandria database"}, "values": {"mean_charges_e": {"Ba": 1.69, "C": 2.33, "O": -1.34}, "mean_basin_volumes_Å3": {"Ba": 24.4, "C": 3.5, "O": 16.7}}, "ground_state": {"method": "r²SCAN", "program": "our DFT code", "energy_above_hull_meV_per_atom": 15, "magnetic_order": "none"}, "notes_on_the_results": {"notes": ["The remaining notes are on the crystal's structure and ground state.", "The crystal lies 15 meV per atom above another structure of this formula, a measured one (COD 9013804) in space group Pnma."]}, "run_times": {"this_property": ["Our DFT code, r²SCAN single point with Bader charges (10 atoms, 240 k-points): 28 s on 4 vCPUs (Intel Xeon)."]}}